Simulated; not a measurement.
{"formula": "MgAl2O4", "space_group": "Fd-3m", "property": "the gap and the moments in HISS, a hybrid with two range separations", "method": {"name": "a middle-range hybrid, starting from the crystal as relaxed in r²SCAN", "program": "dft", "run_in": "HISS", "in_general": "HISS has exact exchange only at middle range (Lucero et al., 2012). Spin–orbit coupling and zero-point motion are left out. Allowing for those, in our tests it usually beat HSE06 in main-group semiconductors above 1.5 eV (tetrahedral ones mostly within 0.3), copper and silver halides, and wide-gap ionic crystals, though there it stays too narrow. Narrower gaps were too wide, and transition-metal oxides' by up to 3 eV. The DFT code gives the levels and the moments, and our own scripts find the band edges among them.", "caveats": ["The authors of HISS fitted its three parameters partly to the band gaps of a small set of solids, and this crystal may have been among them."]}, "notes": ["The DFT code calculated the crystal as relaxed in r²SCAN, with no atom moved, in HISS, which has exact exchange only at middle range, on PBE: at most 36%, where two electrons are 0.8 Å apart, and none where they meet or are far apart."], "values": {"band_gap_by_HISS_in_eV": 8.37, "excess_of_the_least_direct_gap_over_the_band_gap_by_HISS_in_eV": 0.01}, "structure": {"origin_choice": 2, "cell": {"a": 8.084}, "sites": [["Mg", "8a", 0.125, 0.125, 0.125], ["Al", "16d", 0.5, 0.5, 0.5], ["O", "32e", 0.2636, 0.2636, 0.2636]], "relaxed_in": "r²SCAN", "starting_structure": "a measured one from the Crystallography Open Database"}, "notes_on_the_results": {"notes": ["Band gap (HISS): 8.37 eV, indirect, from a point near k = (0.24, 0.24, 0.05) to Γ. At their nearest, the two edges' k-points lie 0.26 Å⁻¹ apart. The least direct gap is 8.38 eV, at Γ. r²SCAN's own gap is 6.20 eV, and its least direct gap is 6.21 eV. Here k is in the reciprocal axes of the conventional cell."]}, "run_times": {"this_calculation": ["HISS single point with band energies (14 atoms, 4×4×4 k-mesh, bands at 1 k-point): 15 s on 16 vCPUs (Intel Xeon)."]}}